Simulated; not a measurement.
{"formula": "BaSb2B2O7", "space_group": "R32", "property": "piezoelectric response", "method": {"name": "r²SCAN, from the Berry phases and stresses of strained cells, the Born charges and the vibrations at Γ, at 0 K", "program": "dft", "known_error": "In our tests of r²SCAN on three crystals like wurtzite, d₃₃ was 2 to 20% from the measured one, and a soft crystal's coefficients, or those whose electrons' and atoms' parts largely cancel, can be much further off."}, "notes": ["The coefficients are the independent ones of one domain, in Voigt's notation, with x along a and y in the plane of a and b. e is for a held strain, and d for a free crystal. Both change sign in the inverted crystal.", "The values leave out spin–orbit coupling.", "The remaining notes are on the crystal's structure and ground state.", "The gap in r²SCAN is typically 20 to 30% too narrow, by our tests."], "caution": "Some of these results are doubtful; see the notes after them.", "structure": {"cell": {"a": 5.102, "c": 22.035}, "sites": [["Ba", "3a", 0, 0, 0], ["Sb", "6c", 0, 0, 0.209], ["B", "6c", 0, 0, 0.4337], ["O", "3b", 0, 0, 0.5], ["O", "18f", 0.0282, 0.5672, 0.0749]], "relaxed_in": "r²SCAN", "starting_structure": "a calculated one, made by putting other elements into a structure from the Materials Project or the Crystallography Open Database and relaxing it with the learned potential PET-OMat"}, "values": {"largest_longitudinal_e_C_per_m2": 0.07, "largest_longitudinal_d_pC_per_N": 1.2, "largest_shear_d_pC_per_N": 11.8, "size_of_hydrostatic_d_pC_per_N": 0.0, "largest_longitudinal_g_mV_m_per_N": 9.7, "largest_thickness_coupling_k2_percent": 0.0, "largest_shear_thickness_coupling_k2_percent": 0.7, "largest_clamped_film_e31f_C_per_m2": 0.31, "largest_harvesting_figure_GPa": 0.78, "e_C_per_m2": {"e11": 0.07, "e14": -0.25}, "d_pC_per_N": {"d11": 1.2, "d14": -11.6}, "elastic_constants_GPa": {"C11": 184, "C12": 70.3, "C13": 47.8, "C33": 94.5, "C44": 22.5, "C14": 5.9}}, "ground_state": {"method": "r²SCAN", "program": "dft", "energy_above_hull_meV_per_atom": 8, "magnetic_order": "none"}, "notes_on_the_results": {"notes": ["The longitudinal e is largest in size along a, at +0.07 C/m². Of that, +0.27 comes from the electrons with the atoms held, and −0.20 from the atoms' shifts, which follow the vibration at 292 cm⁻¹ (82% O and 15% Sb, by kinetic energy).", "A plate's most nearly longitudinal thickness vibration has a coupling k² of under 0.1%, however the plate is cut. A shear thickness vibration's k² is up to 0.7%, with the normal along (x, y, z) = (0.00, −0.68, 0.73). Its motion is along (x, y, z) = (1.00, 0.00, 0.00), with an e of 0.16 C/m² in size and a stiffness at zero field of 32.4 GPa. The static permittivity along that normal is 13.0.", "In a film that its substrate holds in the plane, the transverse coefficient e₃₁,f, which is the charge on its faces for a stretch in the plane, is up to 0.31 C/m² in size, with the film's normal along a. With that normal, e₃₁,f is −0.31 C/m² for a stretch along (x, y, z) = (0.00, 0.76, 0.65), against +0.19 for one across that. Of the −0.31, −0.28 comes from the electrons with the atoms held, and −0.03 from the atoms' shifts. The harvesting figure e₃₁,f²/ε is up to 0.78 GPa, with the normal along a, where the film's relative permittivity is 14.1.", "In size, the largest longitudinal d is 1.2 pC/N, along a. The largest voltage coefficient g of a plate with electrodes on its faces, which is d over the free crystal's permittivity, both along its normal, is 9.7 mV m/N, along a. The largest shear coefficient of any cut is 11.8 pC/N in size, with the field along (x, y, z) = (0.00, 0.99, 0.10), and the shear in the plane normal to the field. The crystal isn't polar, so an equal pressure on all sides gives no polarisation.", "The electrons' and the atoms' parts largely cancel, so e and the figures that follow from it are rough."]}, "run_times": {"this_property": ["r²SCAN DFPT Γ-point phonons, permittivity and Born charges with their ground state (12 atoms, 64 k-points, further k-points of its own for the field's response): 96 s on 4 vCPUs (Intel Xeon Platinum 8175M).", "r²SCAN DFPT Γ-point phonons with their ground state (12 atoms, 196 k-points): 26 s on 16 vCPUs (Intel Xeon).", "r²SCAN single point with Berry-phase polarisation (12 atoms, 5×5×5 k-mesh): 24 s on 4 vCPUs (Intel Xeon Platinum 8259CL).", "r²SCAN single point with Berry-phase polarisation, 4 runs (12 atoms, 5×5×5 k-mesh): 9 to 15 s each on 16 vCPUs, summing to 46 s.", "Together these used 27 vCPU-minutes."]}}